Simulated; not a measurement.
{"formula": "Y4HfZn5", "space_group": "P4/mmm", "property": "Bader charges", "method": {"name": "r²SCAN, with Bader's analysis of the density", "program": "our DFT code", "known_error": "In our tests on over 100 crystals, our DFT code's and VASP's mean charges of an element differed by 0.01 e in the median, and by about 0.3 e at most, in perchlorates, where our DFT code's match a calculation with all the electrons."}, "notes": ["Sites are numbered by element in the order of the structure's list, and are given only where an element's atoms differ by 0.05 e or more.", "A Bader charge is not an oxidation state: in a salt it's usually smaller, and in an alloy it also counts how the atoms share the space.", "Our own script averages the atoms' charges, and gives any maximum of the density on a bond between two like atoms of a non-metal or metalloid to those atoms.", "Electrons between the atoms, as in an electride, count as an atom's unless the density has a maximum there.", "The values leave out spin–orbit coupling."], "values": {"mean_charges_e": {"Y": 1.47, "Hf": 1.08, "Zn": -1.39}, "charges_of_unlike_sites_e": {"Zn1": -1.48, "Zn2": -1.23, "Zn3": -1.51}, "mean_basin_volumes_Å3": {"Y": 17.4, "Hf": 18.1, "Zn": 25.5}}, "structure": {"cell": {"a": 3.494, "c": 17.625}, "sites": [["Y", "2g", 0, 0, 0.1907], ["Y", "2g", 0, 0, 0.3968], ["Hf", "1a", 0, 0, 0], ["Zn", "1d", 0.5, 0.5, 0.5], ["Zn", "2h", 0.5, 0.5, 0.0829], ["Zn", "2h", 0.5, 0.5, 0.2934]], "relaxed_in": "r²SCAN", "starting_structure": "a calculated one from the Alexandria database"}, "ground_state": {"method": "r²SCAN", "program": "our DFT code", "energy_above_hull_meV_per_atom": 35, "magnetic_order": "none"}, "run_times": {"this_property": ["Our DFT code, r²SCAN single point with Bader charges (10 atoms, 392 k-points): 31 s on 4 vCPUs (AMD EPYC)."]}}